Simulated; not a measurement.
{"title": "I• taking H from (*Ge)(*GeH)₂GeH, on Ge(110), with one H on each top Ge atom", "sort": "abstraction by a radical", "process": "chemical etching, by neutral molecules or atoms in a vacuum, with no ions, light or solvent", "equation": "(*Ge)(*GeH)₂GeH + I(g) → (*Ge)(*GeH)₂Ge• + HI(g)", "notation": "A star marks an atom that is bound to the rest of the solid, a dot a dangling bond, and (g) one molecule or atom in the gas.", "surface": "Ge(110), with one H on each top Ge atom.", "molecules": ["I, iodine atom"], "series": [{"series": "A radical takes an atom from the surface (the surface: Ge(110), with one H on each top Ge atom; the site: 1; the bond: to H; the atom's end groups: H; the atom's bonds to the solid: 3)", "what_changes": "the etchant", "here": "I"}, {"series": "A radical takes an atom from the surface (the etchant: I; the atom's end groups: H; the atom's bonds to the solid: 3; the kind of bond: an end group's)", "what_changes": "the surface and its site", "here": "Ge(110), with one H on each top Ge atom; site 1; (*Ge)(*GeH)₂GeH; bond to H"}], "method": {"slab": "The slab was cut from the bulk crystal, with 5 atomic layers and an H-capped back. The lowest layer and its H are held. For this record DFT relaxed all but the 24 held atoms of the slab's 84 (Ge₆₀H₂₄), in a periodic cell of 12.00 by 11.31 Å at 90° (1.36 nm²) that is 27.5 Å high. The cell's sides and the held atoms' places were set beforehand, with our DFT code, another plane-wave PAW code.", "dft": "Plane-wave PAW DFT in VASP 6.6.1, with a cutoff of 500 eV, a 2×2 mesh of k-points shifted from Γ by 0.5 and 0.5 of a step, Gaussian smearing of 0.01 eV and a dipole correction. Each gas is one molecule in a box, at the same cutoff. The PAW datasets are VASP's Ge_GW, Ge_d, H_GW and I, whose projectors are applied in real space on slabs. Of an element's two, the one with the d shell as valence is for its atoms in the bonds that the search named, those that leave, those bound to N, O or F before the step, and a gas's. Structures were converged on r²SCAN+rVV10's own forces, to 0.045 eV/Å unless a doubt says otherwise, by our optimiser, in which a learned potential only chooses the next point. Each energy is then a single point from a fresh start, with its total moment held at a whole number. Where a closed shell on a slab had orbitals that polarise easily, or a narrow gap, a start with opposed moments was tried too, and a triplet if that won, if the gap was narrow or, in r²SCAN+rVV10, if one atom had filled and empty levels close together. A molecule with a small gap was tried at other total moments. Other methods began from r²SCAN+rVV10's moments, and on a slab kept an open shell's total. The lowest state is given, and that search can miss a lower one. The values in HSE06-D3(BJ), rev-vdW-DF2 and RPBE are such single points on r²SCAN+rVV10's structures, and not those methods' own minima or saddles. RPBE has no dispersion term, so can put a state that dispersion binds, as it does a large adsorbed molecule, far too high. Short launches in RPBE start each run, seed its spins, and print the charges of r²SCAN+rVV10's orbitals, which they then hold still. Their energies and forces, of which VASP can warn, aren't used. HSE06's exact exchange is on VASP's coarser grid (PRECFOCK = Fast), which by an estimate puts about 1% of such cases off by 0.02 to 0.05 eV, or over 10% of a small value.", "search": "Paths were searched with the potential PET-MAD (PET-MAD-S 1.6, learned from r²SCAN without spin), with D3(BJ) added. From 1 choice of reacting atoms it relaxed 95 poses with the bonds half made, tried to climb from 1 of them to saddles, and drove the bonds from 10 other starts, and found 11 paths, repeats included. 2 of the lowest paths were then tried in DFT. The record gives one that runs downhill from the gas if there is one, and otherwise the lowest, preferring those without side reactions. A lower path, or another reaction altogether, may exist. Any barrier between the gas and the path's start wasn't searched for in DFT. Beside those counts, a second search from 21 new starts, with another learned potential, offered DFT no further path. The lowest product was also sought by a second search, from new starts.", "zero_point_terms": "They are harmonic, from the vibrations of 8 atoms at and around the reacting bonds, with all the others held. DFT's are from central differences of 0.03 Å, which soften the turning of an X–H, so that a free H₂'s or HF's reads up to about 200i cm⁻¹. "}, "known_errors": ["For five abstractions of H from silanes and germane by H or Br atoms in the gas, whose measured activation energies are 0.03 to 0.22 eV, r²SCAN+rVV10 and HSE06-D3(BJ) gave no barrier, and CCSD(T) on r²SCAN+rVV10's paths was 67% too low, so all missed our mark. These checks, and any counts of repeated searches, are from calculations in our DFT code, another code. The quickest 26 of 28 steps that were searched afresh in both codes had the same sort of outcome, though in one a search found only a part of the path. Their r²SCAN+rVV10 barriers and other energies differed by a mean 0.018 eV (under 2%), and by at most 0.05 eV but for two reaction energies (0.13 and 0.28 eV), whose searches probably found different products. The other 2 weren't compared.", "In a random 44 steps with a whole barrier, a harder search from another seed moved that by a mean 0.04 eV (3%), and lowered no highest saddle by over 0.05 eV, but in two it found only a barrier 0.3 or 0.5 eV (5 or 48%) higher. Of eight with a partial or stray path, it lowered one by 1.05 eV (75% of those barriers' mean). Of 11 with no barrier, it gave a saddle in one. ", "Energies are electronic ones, extrapolated to no smearing, with no zero-point, thermal or entropy terms and no spin–orbit coupling. They hold for this slab and coverage, and the slab's size wasn't varied for this case."], "doubts": ["Semilocal DFT spreads an unpaired electron too widely, which usually lowers a radical's barriers, and can remove them.", "Spin–orbit coupling is left out. It lowers a free halogen atom more than a bound one, so energies from the gas are too low, slightly for Cl and most for I.", "Some of these results are doubtful; see the notes after them."], "reacting_bonds": {"mechanism_searched": "The radical takes H from Ge, and leaves with it.", "site_and_mechanism": "directly", "bonds_to_form": ["I85–H73"], "bonds_to_break": ["Ge49–H73"]}, "outcome": "No saddle was found. The atoms were dragged into the product's bonding, and fell out of it when they were let go. So as far as it was followed, the step needs only the rise to the products apart. The rest of the way to the gas wasn't calculated. In the adsorbed complex I85 is partly bonded to H80, at 1.90 Å. That counts as adsorption, since Ge56–H80 only stretches from 1.55 to 1.74 Å.", "values": [{"quantity": "rise with no saddle", "definition": "The energy of the products apart less that of the adsorbed complex. r²SCAN+rVV10 found no saddle on the way. The other methods didn't test for one.", "eV": {"r²SCAN+rVV10": 0.43, "HSE06-D3(BJ)": 0.49, "rev-vdW-DF2": 0.46, "RPBE": 0.08}}, {"quantity": "adsorption energy", "definition": "The energy of the adsorbed complex less that of the reactants apart. It's negative where the gas binds, before it reacts. Only places near the reacting sites were searched.", "eV": {"r²SCAN+rVV10": -0.69, "HSE06-D3(BJ)": -0.74, "rev-vdW-DF2": -0.85, "RPBE": -0.48}}, {"quantity": "reaction energy", "definition": "The energy of the products apart less that of the reactants apart. It's negative where the step releases energy. The surface after was relaxed from this path's end, and may not be in its lowest form.", "eV": {"r²SCAN+rVV10": -0.26, "HSE06-D3(BJ)": -0.25, "rev-vdW-DF2": -0.39, "RPBE": -0.39}}], "notes": ["A separate search over sites and conformers found no product of this equation alone that lies more than 0.05 eV below this path's."], "states": {"about": "All of these are r²SCAN+rVV10's, unless a key names another method. An atom's number is its place in the cell, and a bonded neighbour is any atom within about 1.3 times the sum of the covalent radii, which at a saddle can be a mere contact. Energies count from the surface before the step, with any arriving gas far away. Stiff vibrations are the harmonic ones above 1300 cm⁻¹, of the atoms around the reacting bonds alone. An atom's moment is that within its Voronoi cell. A slab's gap and edges are those of the whole thin slab at its k-points, surface states and underside included, so they aren't the material's own. Those points omit Γ, so they can overstate even the slab's gap, and serve only to compare states. Where a molecule has no bound empty level, its LUMO is a state of its box. The dipole is the whole cell's, and is positive where its positive end is on top. Bader's charges are left out where their basins were doubtful, and on a slab with covalent bonds between like atoms, where their signs can mislead. Hirshfeld's are on another scale, and are usually several times smaller. ", "in_order": [{"state": "the surface before the step", "is": "a minimum", "lengths_Å": {"Ge49–H73": 1.54}, "stiff_vibrations_per_cm": [2040, 2063, 2066], "bonded_neighbours_Å": {"Ge49": "H73 1.54, Ge57 2.43, Ge55 2.43, Ge45 2.44", "H73": "Ge49 1.54"}, "hirshfeld_charges_e": {"Ge49": 0.06, "H73": -0.06}, "gap_eV": {"r²SCAN+rVV10": 2.13, "HSE06-D3(BJ)": 2.47}, "band_edges_from_the_vacuum_eV": {"r²SCAN+rVV10": {"highest_filled": -4.97, "lowest_empty": -2.84}, "HSE06-D3(BJ)": {"highest_filled": -5.15, "lowest_empty": -2.68}}, "dipole_e_Å": -0.01}, {"state": "the arriving gas", "is": "an atom of I", "bonded_neighbours_Å": {"I85": "none"}, "hirshfeld_charges_e": {"I85": 0.0}, "moments_muB": {"molecule": 1.0, "I85": 1.0}}, {"state": "the adsorbed complex", "is": "a minimum off the path, the lowest that was found with the gas whole, which may lie at another site", "energy_eV": -0.69, "lengths_Å": {"I85–H80": 1.9, "I85–Ge56": 3.63}, "stiff_vibrations_per_cm": [2057, 2068, 2072], "bonded_neighbours_Å": {"Ge56": "H80 1.74, Ge54 2.43, Ge50 2.43, Ge37 2.43", "H80": "Ge56 1.74, I85 1.90", "I85": "H80 1.90"}, "hirshfeld_charges_e": {"Ge56": 0.05, "H80": -0.04, "I85": -0.1}, "moments_muB": {"cell": 1.0, "I85": 0.39, "Ge56": 0.18, "H80": 0.15}, "gap_eV": {"r²SCAN+rVV10": 0.49, "HSE06-D3(BJ)": 0.81}, "dipole_e_Å": -0.41, "other_bonds_since_the_reactants": "H80–I85 formed"}, {"state": "the path's start", "is": "a minimum", "energy_eV": -0.69, "lengths_Å": {"I85–H73": 1.91, "Ge49–H73": 1.73}}, {"state": "the path's end", "is": "no minimum, but the point to which the atoms were dragged", "energy_eV": -0.41, "lengths_Å": {"I85–H73": 1.62, "Ge49–H73": 3.22}}, {"state": "the surface after the step", "is": "a minimum", "stiff_vibrations_per_cm": [2062, 2066], "bonded_neighbours_Å": {"Ge49": "Ge55 2.43, Ge57 2.43, Ge45 2.44"}, "hirshfeld_charges_e": {"Ge49": 0.01}, "moments_muB": {"cell": 1.0, "Ge49": 0.57}, "gap_eV": {"r²SCAN+rVV10": 0.81, "HSE06-D3(BJ)": 1.14}, "band_edges_from_the_vacuum_eV": {"r²SCAN+rVV10": {"highest_filled": -4.88, "lowest_empty": -4.07}, "HSE06-D3(BJ)": {"highest_filled": -5.04, "lowest_empty": -3.9}}, "dipole_e_Å": -0.04}, {"state": "the leaving gas", "is": "a molecule of HI", "lengths_Å": {"I85–H73": 1.61}, "stiff_vibrations_per_cm": [2342], "bonded_neighbours_Å": {"H73": "I85 1.61", "I85": "H73 1.61"}, "hirshfeld_charges_e": {"H73": 0.04, "I85": -0.04}, "homo_lumo_gap_eV": {"r²SCAN+rVV10": 5.61, "HSE06-D3(BJ)": 6.2}}]}, "structures": {"about": "Positions in Å of the reacting groups and the atoms that hold them, with the vacuum along +z. The minima and saddles are r²SCAN+rVV10's. The slab is periodic in its plane, so two bonded atoms may be printed a cell apart.", "the path's start": "Ge45 6.00 -0.02 13.23; Ge49 6.00 1.47 15.16; Ge55 3.99 2.83 15.21; Ge57 8.01 2.82 15.21; H73 5.99 0.55 16.62; I85 5.99 -0.20 18.38", "the surface after the step": "Ge45 6.00 0.01 13.25; Ge49 6.00 1.40 15.25; Ge55 4.01 2.80 15.22; Ge57 7.99 2.80 15.22"}, "notes_on_the_results": {"doubts": ["Another proposed path, which might be lower, came to nothing in DFT. It reacted in another way first."]}, "run_times": ["search for the step's paths with the learned potential PET-MAD and D3(BJ) (85 atoms): 1,109 s on 16 vCPUs (AMD EPYC).", "starts for a second search with the learned potential PET-MAD and D3(BJ) (85 atoms): 211 s on 8 vCPUs (AMD EPYC).", "searches for saddles and their ends with a learned potential, and not DFT (85 atoms): 9 s on one shared H100.", "search for the lowest product with the learned potential PET-MAD and D3(BJ) (85 atoms): 57 s on 16 vCPUs (Intel Xeon).", "first guesses at the step's saddles with the learned potential PET-MAD and D3(BJ) (85 atoms): 124 s on 16 vCPUs (Intel Xeon).", "relaxations with a learned potential, and not DFT (83 atoms): 3 s on one shared H100.", "checks of the proposed structures with the learned potential PET-MAD and D3(BJ) (85 atoms): 21 s on 8 vCPUs (Intel Xeon).", "single points of a molecule or a capped cluster in HSE06-D3(BJ), ωB97M-V, r²SCAN+rVV10, in a triple-zeta basis, in PySCF, 2 runs (1 to 2 atoms): 8 to 17 s each on 8 vCPUs (Intel Xeon)."]}